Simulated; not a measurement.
{"formula": "La3CuGeSe7", "space_group": "P6_3", "property": "the gap and the moments in a hybrid functional", "method": {"name": "a hybrid functional, starting from the crystal as relaxed in r²SCAN+rVV10", "program": "dft", "settings": {"hybrid": "PBE0"}, "run_in": "PBE0", "as_run": ["The DFT code calculated the crystal as relaxed in r²SCAN+rVV10, with no atom moved, in PBE0, which has 25% exact exchange at every range, with the rest of exchange and correlation from PBE."], "in_general": "Bands and any moments are made self-consistent in the hybrid from the ground state's magnetic order, with atoms held and without spin–orbit coupling. The less a crystal screens, the more exact exchange it needs. In our tests against 125 nonmagnetic solids' measured gaps, HSE06 was mostly nearer where PBE0 gave under 5 eV, which averaged 0.5 too wide. PBE0 was nearer above. Beyond 6.5 eV both fell short. The DFT code gives the levels and the moments, and our own scripts find the band edges among them."}, "notes": ["The DFT code calculated the crystal as relaxed in r²SCAN+rVV10, with no atom moved, in PBE0, which has 25% exact exchange at every range, with the rest of exchange and correlation from PBE."], "structure": {"cell": {"a": 10.718, "c": 6.154}, "sites": [["La", "6c", 0.1306, 0.3562, 0], ["Cu", "2a", 0, 0, 0.0274], ["Ge", "2b", "1/3", "2/3", 0.4147], ["Se", "2b", "1/3", "2/3", 0.7924], ["Se", "6c", 0.0926, 0.2524, 0.5165], ["Se", "6c", 0.1006, 0.5797, 0.2644]], "relaxed_in": "r²SCAN+rVV10", "starting_structure": "a measured one from the Crystallography Open Database"}, "values": {"band_gap_by_PBE0_in_eV": 2.81}, "notes_on_the_results": {"notes": ["Band gap (PBE0): 2.81 eV, indirect, from a point near k = (0, 0, 0.14) to a point near k = (0, 0, 0.35). At their nearest, the two edges' k-points lie 0.21 Å⁻¹ apart. The least direct gap is 2.88 eV, at a point near k = (0, 0, 0.32). r²SCAN+rVV10's own gap is 1.53 eV, and its least direct gap is 1.57 eV. Here k is in the reciprocal axes of the conventional cell."]}, "run_times": {"this_calculation": ["PBE0 single point with band energies (24 atoms, 36 k-points, bands at 6 k-points): 2.2 min on 32 vCPUs (AMD EPYC)."]}}